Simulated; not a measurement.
{"formula": "Ba2Pd3InSn4", "space_group": "P-4m2", "property": "Bader charges", "method": {"name": "r²SCAN, with Bader's analysis of the density", "program": "our DFT code", "known_error": "In our tests on over 100 crystals, our DFT code's and VASP's mean charges of an element differed by 0.01 e in the median, and by about 0.3 e at most, in perchlorates, where our DFT code's match a calculation with all the electrons."}, "notes": ["Sites are numbered by element in the order of the structure's list, and are given only where an element's atoms differ by 0.05 e or more.", "A Bader charge is not an oxidation state: in a salt it's usually smaller, and in an alloy it also counts how the atoms share the space.", "Our own script averages the atoms' charges, and gives any maximum of the density on a bond between two like atoms of a non-metal or metalloid to those atoms.", "Electrons between the atoms, as in an electride, count as an atom's unless the density has a maximum there.", "The values leave out spin–orbit coupling."], "values": {"mean_charges_e": {"Ba": 1.26, "Pd": -0.84, "In": 0.05, "Sn": -0.01}, "charges_of_unlike_sites_e": {"Pd1": -0.7, "Pd2": -0.91, "Sn1": 0.19, "Sn2": 0.18, "Sn3": -0.21}, "mean_basin_volumes_Å3": {"Ba": 26.7, "Pd": 24.6, "In": 24.4, "Sn": 25.9}}, "structure": {"cell": {"a": 4.727, "c": 11.433}, "sites": [["Ba", "2g", 0, 0.5, 0.2542], ["Pd", "1a", 0, 0, 0], ["Pd", "2g", 0, 0.5, 0.6202], ["In", "1b", 0.5, 0.5, 0], ["Sn", "1c", 0.5, 0.5, 0.5], ["Sn", "1d", 0, 0, 0.5], ["Sn", "2g", 0, 0.5, 0.8573]], "relaxed_in": "r²SCAN", "starting_structure": "a calculated one from the Alexandria database"}, "ground_state": {"method": "r²SCAN", "program": "our DFT code", "energy_above_hull_meV_per_atom": 24, "magnetic_order": "none"}, "run_times": {"this_property": ["Our DFT code, r²SCAN single point with Bader charges (10 atoms, 384 k-points): 41 s on 4 vCPUs (AMD EPYC)."]}}